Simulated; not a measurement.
{"formula": "Rb2TlGe2Cl7", "space_group": "C2/m", "property": "refractive index and optical absorption", "method": {"name": "r²SCAN+rVV10 by independent particles, moved to HSE06's gap, without excitons, local fields, phonons or spin–orbit coupling", "program": "dft", "known_error": "In our tests on 54 crystals with direct gaps over 1.2 eV, it missed the refractive index measured below the gap by 3% on average, while Abbe numbers were about a quarter too high, and absorption near the edge was often only half the measured."}, "notes": ["If p, d or f levels of Tl form a band edge, spin–orbit coupling mixes them, which can shrink the spread between polarisations.", "The onsets share the error of HSE06's gap. In our tests on 31 oxides and halides of Zn, Cd, Ga, In, Ge, Sn or Sb, HSE06's gap was nearly always narrower than the measured one, by 0.55 eV on average.", "If this is a halide perovskite, its gap with the coupling is far too narrow: in our tests by 0.5 eV with germanium, and in static cubic cells by 1.1 to 2.1 with tin and 1.5 with lead.", "Coordinates of k are in the reciprocal axes of the conventional cell.", "The remaining notes are on the crystal's structure and ground state.", "Without spin–orbit coupling, the gap in r²SCAN+rVV10 of a halide of Tl or Pb is typically about 10% too narrow."], "structure": {"cell": {"a": 7.37, "b": 7.37, "c": 13.62, "beta": 104.35}, "sites": [["Rb", "4i", 0.1745, 0, 0.3595], ["Tl", "2a", 0, 0, 0], ["Ge", "4i", 0.3928, 0, 0.8004], ["Cl", "2b", 0, 0.5, 0], ["Cl", "4i", 0.291, 0, 0.6029], ["Cl", "8j", 0.1714, 0.2366, 0.8108]], "relaxed_in": "r²SCAN+rVV10", "starting_structure": "a calculated one from the Alexandria database"}, "values": {"refractive_index_at_long_wavelengths": 2.07, "electronic_permittivity": 4.29, "refractive_index_at_589_nm": 2.31, "refractive_index_at_589_nm_by_polarisation": {"perpendicular to the ab plane": 2.13, "along a": 2.37, "along b": 2.42}, "birefringence_at_long_wavelengths": 0.089, "birefringence_at_589_nm": 0.292, "abbe_number": null, "onset_of_direct_absorption_at_1_per_μm_eV": 2.25, "onset_above_band_gap_eV": 0.02, "onset_of_direct_absorption_at_10_per_μm_eV": 3.0, "direct_absorption_at_589_nm_per_μm": 0, "efficiency_of_an_ideal_solar_cell_0.5_μm_thick_by_direct_absorption_percent": 17.2}, "ground_state": {"method": "r²SCAN+rVV10", "program": "dft", "energy_above_hull_meV_per_atom": 58, "magnetic_order": "none"}, "notes_on_the_results": {"notes": ["Every transition is moved up by 0.45 eV, which makes the least direct gap 2.25 eV, as in HSE06. That is also its band gap, to within 0.02 eV.", "The transition across r²SCAN+rVV10's least direct gap, at the zone-boundary point k = (1, 0, −0.5), is allowed: its Kane energy 2|p|²/m is 3.31 eV, as a mean over polarisations. Another strong transition lies only 0.08 eV higher, and isn't counted.", "Some polarisation reaches 1 per μm at 2.25 eV, and at 2.93 eV all of them do, a spread of 0.68 eV. The first polarisation lies along b and the last nearly perpendicular to the ab plane, 90° apart.", "Up to 9 eV, the mean ε₂, smoothed by 0.1 eV, has peaks of 3.1 at 3.7 eV, 3.3 at 4.7 eV and 5.4 at 6.9 eV.", "The mean index rises by 0.0800 from 656 to 486 nm, for an Abbe number of 16.4, which doesn't count, since the crystal absorbs at or near those wavelengths.", "Sunlight (AM1.5G) offers 10.1 mA/cm² above the band gap of 2.23 eV, of which a film 500 nm thick on a mirror, with no reflection at its front, absorbs 9.7. With only the radiative loss of a perfect absorber with that gap, a film's efficiency would be 17.2%."]}, "run_times": {"this_property": ["HSE06 single point with band energies (12 atoms, 30 k-points, bands at 2 k-points): 16 s on 16 vCPUs (Intel Xeon).", "r²SCAN+rVV10 single point with independent-particle optics (12 atoms, 48 k-points, 118 bands, k·p interpolation between the k-points): 29 s on 4 vCPUs (AMD EPYC).", "r²SCAN+rVV10 single point with independent-particle optics (12 atoms, 48 k-points, 1 k-point for the optics, 23 empty bands): 20 s on 4 vCPUs (AMD EPYC).", "Together these used 7.5 vCPU-minutes."]}}